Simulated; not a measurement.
{"formula": "TlNdP4O12", "space_group": "P2_1/c", "property": "band gap", "method": {"name": "HSE06, without phonons or spin–orbit coupling, but for the values that name the coupling", "program": "Our DFT code (and our DFT code for the ground state's spin–orbit coupling)", "known_error": "In our tests on 56 compounds of Tl, Pb or Bi, HSE06 without spin–orbit coupling missed the measured gap by 0.5 eV on average, and was usually too wide."}, "notes": ["Real 4f levels can lie within the gap, and absorb light below it.", "In our tests on 16 gaps under 4 eV, HSE06 with the coupling was 0.2 eV narrower than measured on average, and it can be 1 eV narrower in an ionic crystal.", "Coordinates of k are in the reciprocal axes of the conventional cell.", "The remaining notes are on the crystal's structure and ground state.", "Nd is calculated as trivalent, with its 4f electrons held in the core, so their moment and levels are left out. Its PAW file is pslibrary's, regenerated with an added f projector that was set by agreement with VASP."], "values": {"band_gap_eV": 6.77, "gap_type": "indirect", "valence_top_at": "zone-boundary point k = (0.5, 0, 0)", "conduction_bottom_at": "zone-boundary point k = (0, 0.5, 0.5)", "least_direct_gap_eV": 6.8, "least_direct_gap_at": "zone-boundary point k = (0, 0.5, 0.5)", "band_gap_with_spin_orbit_eV": 6.27, "least_direct_gap_with_spin_orbit_eV": 6.35}, "structure": {"cell": {"a": 10.475, "b": 9.081, "c": 12.959, "beta": 125.19}, "sites": [["Tl", "4e", 0.2521, 0.0652, 0.0409], ["Nd", "4e", 0.3156, 0.7271, 0.8159], ["P", "4e", 0.0234, 0.0233, 0.2749], ["P", "4e", 0.1978, 0.6027, 0.0223], ["P", "4e", 0.3181, 0.1736, 0.359], ["P", "4e", 0.3843, 0.0978, 0.7393], ["O", "4e", 0.0395, 0.5421, 0.8973], ["O", "4e", 0.0676, 0.5889, 0.7167], ["O", "4e", 0.1358, 0.5885, 0.3074], ["O", "4e", 0.1495, 0.1546, 0.3333], ["O", "4e", 0.1601, 0.7018, 0.0926], ["O", "4e", 0.2646, 0.0519, 0.5955], ["O", "4e", 0.2727, 0.2069, 0.7513], ["O", "4e", 0.3004, 0.658, 0.9861], ["O", "4e", 0.3675, 0.0357, 0.3295], ["O", "4e", 0.4195, 0.2448, 0.4855], ["O", "4e", 0.4272, 0.5318, 0.3245], ["O", "4e", 0.4863, 0.6845, 0.7467]], "relaxed_in": "r²SCAN", "starting_structure": "a calculated one from the Materials Project"}, "ground_state": {"method": "r²SCAN", "program": "Our DFT code, and our DFT code for spin–orbit coupling", "energy_above_hull_meV_per_atom": 0, "band_gap_eV": 5.85, "band_gap_with_spin_orbit_eV": 5.35, "magnetic_order_without_4f_moments": "none"}, "notes_on_the_results": {"notes": ["The gap with spin–orbit coupling is HSE06's, less the 0.50 eV that the coupling takes from the gap in r²SCAN on this structure. That is only an estimate. The least direct gap with it is estimated in the same way. HSE06 itself wasn't run with the coupling, which the build that ran it can't add with 4f electrons in the core.", "The remaining notes are on the crystal's structure and ground state.", "The earlier builds can't add it with PAW files that hold 4f electrons in the core. The two runs' gaps are 5.36 eV with the coupling and 5.86 eV without it, and the gap that is given adds that change to the ground state's own."]}, "run_times": {"this_property": ["Our DFT code, HSE06 single point with band energies (72 atoms, 6 k-points, bands at 6 k-points): 10 min on 32 vCPUs (AMD EPYC)."]}}